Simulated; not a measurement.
{"formula": "Cd5SeS4", "space_group": "R3m", "property": "point defect", "of": {"defect": "S on Se's site"}, "method": {"name": "DD-RSH-CAM supercell at one k-point, with the atoms held where r²SCAN+rVV10 left them after a search in PBEsol, and corrected for its size", "program": "VASP 6.6.1, with our DFT code for the band gap and the permittivities, and pydefect 0.10.1 for the correction", "known_error": "This sort of defect wasn't checked systematically, but donors' levels deeper than 0.1 eV were 0.4 eV from measured ones on average, and anion vacancies' 0.2 eV."}, "notes": ["Charges from +2 to −2 were calculated, in a supercell of 70 atoms whose images lie 11.0 Å apart. There, at one k-point, VASP relaxed 15 defect structures with PBEsol, and then, with r²SCAN+rVV10, the best at each charge that the defect held. A relaxation stops, often at its first step in the second functional, once it is predicted to gain under 4 meV more in the first or 8 meV in the second, and that gain is counted. One that runs out of steps may have up to 50 meV left. The size correction (after Kumagai and Oba) uses a static permittivity of 9.1 to 9.2 by axis.", "An electron that might trap itself beside it wasn't sought.", "The remaining notes are on the crystal's structure and ground state.", "The gap in r²SCAN+rVV10 is typically 20 to 30% too narrow, by our tests."], "caution": "Some of these results are doubtful; see the notes after them.", "structure": {"cell": {"a": 4.171, "c": 51.133}, "sites": [["Cd", "3a", 0, 0, 0], ["Cd", "3a", 0, 0, 0.1965], ["Cd", "3a", 0, 0, 0.3987], ["Cd", "3a", 0, 0, 0.5955], ["Cd", "3a", 0, 0, 0.7976], ["Se", "3a", 0, 0, 0.6471], ["S", "3a", 0, 0, 0.0494], ["S", "3a", 0, 0, 0.2461], ["S", "3a", 0, 0, 0.4483], ["S", "3a", 0, 0, 0.8472]], "relaxed_in": "r²SCAN+rVV10", "starting_structure": "a calculated one from the Alexandria database"}, "values": {"stable_charges": null, "transition_levels": null}, "ground_state": {"method": "r²SCAN+rVV10", "program": "our DFT code", "energy_above_hull_meV_per_atom": 7, "magnetic_order": "none"}, "notes_on_the_results": {"notes": ["VASP then ran DD-RSH-CAM on two of the defect's structures and on the perfect cell, with the atoms held. Those are the states that were stable in r²SCAN or might become so, and the hybrid hasn't tested any other charge. The valence-band top is the perfect cell's highest level, moved by r²SCAN's step from its k-point to the true top, and the gap of 2.2 eV is DD-RSH-CAM's by our DFT code. DD-RSH-CAM's share of exact exchange falls from 100% at short range to 18% at long range, which is the inverse of the crystal's electronic permittivity, and is half way between at 0.4 Å.", "Its levels in DD-RSH-CAM aren't settled, since at a charge of +1 a carrier has a wide orbital, which in so small a cell gains up to 0.3 eV too much by exchange with itself.", "Counting from the valence-band top, the study from r²SCAN+rVV10's energies, in HSE06's gap of 1.7 eV, has no level in the gap.", "These further numbers aren't settled. By DD-RSH-CAM's own states, at +1 and 0, (+1/0) lies 0.02 eV above the valence-band top. The energy of so spread a hole depends on the cell. At its one k-point, the perfect crystal's highest filled level lies 0.12 eV below the valence-band top, and the hole gains up to 0.26 eV by exchange with itself."]}, "run_times": {"this_property": ["Our DFT code, r²SCAN DFPT permittivity and Born charges with their ground state (10 atoms, 121 k-points, 864-point k-mesh for the field's response in a reduced basis): 13 min on 16 vCPUs (Intel Xeon).", "Our DFT code, RPA@r²SCAN dielectric matrix at one q-point with its ground state (10 atoms, 4 k-points, 1,071 empty bands, 150 eV screening cutoff): 30 s on 16 vCPUs (AMD EPYC).", "Our DFT code, DD-RSH-CAM single point (10 atoms, 100 k-points): 1.8 min on 16 vCPUs (Intel Xeon).", "Our DFT code, r²SCAN single point, 2 runs (10 atoms): 5 s (49 k-points) and 12 s (196 k-points) on 4 vCPUs (Intel Xeon).", "Our DFT code, r²SCAN single point with band energies, 3 runs (10 atoms): from 11 s (100 k-points, bands at 4 k-points) to 26 s (49 k-points, bands at 3 k-points) on 4 vCPUs (Intel Xeon), summing to 53 s.", "Our DFT code, HSE06 single point (10 atoms, 100 k-points): 60 s on 16 vCPUs (Intel Xeon).", "Our DFT code, r²SCAN DFPT Γ-point phonons, permittivity and Born charges with their ground state (10 atoms, 121 k-points, 864-point k-mesh for the field's response in a reduced basis): 24 min on 16 vCPUs (Intel Xeon).", "pydefect, finite-size charge corrections, 16 runs: 2 to 3 s each on 4 vCPUs (Intel Xeon), summing to 33 s.", "Its runs, timed or not, include those on the perfect crystal, and the semilocal search for the defect's structures."]}}